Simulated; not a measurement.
{"formula": "CdIn2SnBr6", "space_group": "P4mm", "property": "band gap", "method": {"name": "HSE06, without phonons or spin–orbit coupling, but for the values that name the coupling", "program": "dft", "known_error": "In our tests on 31 oxides and halides of Zn, Cd, Ga, In, Ge, Sn or Sb, HSE06's gap was nearly always narrower than the measured one, by 0.55 eV on average."}, "notes": ["The change that spin–orbit coupling makes to the gap is from HSE06 made self-consistent with it."], "caution": "The crystal's structure or ground state is in some doubt; see the notes after the results.", "structure": {"cell": {"a": 7.803, "c": 5.845}, "sites": [["Cd", "1a", 0, 0, 0], ["In", "2c", 0.5, 0, 0.4191], ["Sn", "1b", 0.5, 0.5, 0.0197], ["Br", "1a", 0, 0, 0.5559], ["Br", "1b", 0.5, 0.5, 0.5516], ["Br", "4d", 0.241, 0.241, 0.1015]], "relaxed_in": "r²SCAN+rVV10", "starting_structure": "a calculated one from the Alexandria database"}, "values": {"band_gap_eV": 1.66, "gap_type": "indirect", "valence_top_at": "A", "conduction_bottom_at": "X", "least_direct_gap_eV": 2.58, "least_direct_gap_at": "A", "band_gap_with_spin_orbit_eV": 1.63, "least_direct_gap_with_spin_orbit_eV": 2.51}, "ground_state": {"method": "r²SCAN+rVV10", "program": "dft", "energy_above_hull_meV_per_atom": 99, "band_gap_eV": 1.29, "band_gap_with_spin_orbit_eV": 1.26, "magnetic_order": "none"}, "notes_on_the_results": {"notes": ["The remaining notes are on the crystal's structure and ground state.", "The crystal's strongest bonds, judged by their lengths, formed layers before its relaxation, and now form a three-dimensional network."]}, "run_times": {"this_property": ["HSE06 single point with band energies, 2 runs (10 atoms): 18 s (3×3×3 k-mesh, bands at 2 k-points) and 37 s (54 k-points, bands at 5 k-points) on 16 vCPUs (Intel Xeon).", "HSE06+SOC single point with band energies (10 atoms, 3×3×3 k-mesh, bands at 2 k-points): 94 s on 32 vCPUs (Intel Xeon).", "Together these used 65 vCPU-minutes."]}}